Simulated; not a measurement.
{"formula": "Ba2ZnSbTe5", "space_group": "Cmc2_1", "property": "electric field gradients and quadrupole couplings", "method": {"name": "r²SCAN+rVV10", "program": "dft", "known_error": "In our tests on 74 crystals, 83 quadrupole couplings of various elements lay typically 10% from the measured ones, and within 25% four times in five, though small ones can be far off."}, "notes": ["The gradients are for atoms at rest. Vzz is the tensor's principal value of largest size. A coupling is the size of eQVzz/h, for the isotope's tabulated quadrupole moment Q (Stone, IAEA, INDC(NDS)-0833, 2021). A site's number counts its element's sites in the structure's order.", "Spin–orbit coupling is left out, which can move the gradients at and beside Sb and Te. In our tests it moved some heavy elements' by next to nothing, and Bi's in Bi₂Se₃ by over half."], "caution": "Some of these results are doubtful; see the notes after them.", "values": {"sites": {"Ba1": {"Vzz_1e21_V_per_m2": -5.93, "asymmetry": 0.93, "isotope": "137Ba", "quadrupole_coupling_size_MHz": 33.9, "highest_NQR_line_MHz": 19.2}, "Ba2": {"Vzz_1e21_V_per_m2": 5.88, "asymmetry": 0.66, "isotope": "137Ba", "quadrupole_coupling_size_MHz": 33.6, "highest_NQR_line_MHz": 18.0}, "Zn": {"Vzz_1e21_V_per_m2": 11.5, "asymmetry": 0.12, "isotope": "67Zn", "quadrupole_coupling_size_MHz": 34.0, "highest_NQR_line_MHz": 10.2}, "Sb": {"Vzz_1e21_V_per_m2": -4.37, "asymmetry": 0.09, "Vzz_axis": "along c", "isotope": "121Sb", "quadrupole_coupling_size_MHz": 57.3, "highest_NQR_line_MHz": 17.2}, "Te1": {"Vzz_1e21_V_per_m2": -21.2, "asymmetry": 1.0}, "Te2": {"Vzz_1e21_V_per_m2": -47.7, "asymmetry": 0.21}, "Te3": {"Vzz_1e21_V_per_m2": -49.4, "asymmetry": 0.21}, "Te4": {"Vzz_1e21_V_per_m2": 44.9, "asymmetry": 0.15}, "Te5": {"Vzz_1e21_V_per_m2": 25.2, "asymmetry": 0.53}}}, "structure": {"cell": {"a": 4.58, "b": 21.945, "c": 12.544}, "sites": [["Ba", "4a", 0, 0.1138, 0], ["Ba", "4a", 0, 0.115, 0.4181], ["Zn", "4a", 0, 0.4543, 0.1393], ["Sb", "4a", 0, 0.232, 0.7081], ["Te", "4a", 0, 0.081, 0.7194], ["Te", "4a", 0, 0.2732, 0.0448], ["Te", "4a", 0, 0.2738, 0.3706], ["Te", "4a", 0, 0.3637, 0.7087], ["Te", "4a", 0, 0.4998, 0.9529]], "relaxed_in": "r²SCAN+rVV10", "starting_structure": "a calculated one from the Alexandria database"}, "ground_state": {"method": "r²SCAN+rVV10", "program": "dft", "energy_above_hull_meV_per_atom": 66, "magnetic_order": "none"}, "notes_on_the_results": {"notes": ["At Sb, a coarser mesh of k-points changes the gradient by 6%.", "Among the atoms of Sb, Vzz lies along 2 different directions.", "By Löwdin's projections, Sb's p orbital along the axis of Vzz holds 0.96 electrons, and the two across it 0.92 each on average. These counts move charge from anions to cations, so they compare only between sites with like neighbours, and to about 0.03 electron. In our tests an imbalance of under 0.2 electron followed the gradient poorly.", "At Ba1, Ba2, Zn, Te1, Te2, Te3, Te4 and Te5, a coarser mesh of k-points may change the gradient by up to a quarter, or by 0.04 × 10²¹ V/m² where it is small.", "Where the asymmetry is near 1, Vzz's sign and axis say little."]}, "run_times": {"this_property": ["r²SCAN+rVV10 single point with electric field gradients, 2 runs (18 atoms): 44 s (192 k-points) and 98 s (375 k-points) on 16 vCPUs (AMD EPYC).", "r²SCAN+rVV10 single point (18 atoms, 192 k-points): 73 s on 16 vCPUs (AMD EPYC).", "Together these used 57 vCPU-minutes."]}}